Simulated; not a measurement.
{"formula": "MgBe2S3", "space_group": "Cc", "property": "relaxed structure and formation energy", "method": {"name": "r²SCAN", "program": "dft", "known_error": "On compounds other than oxides and halides in our tests, it missed measured formation enthalpies by 0.06 eV per atom and volumes by 1.6% on average. Its competing phases and elements may have used any of our builds. Put on one zero, their energies agreed within 0.13 meV per atom in nine of ten, but about one magnetic run in fifty ended in another state."}, "notes": ["A learned potential took the relaxation's first steps, and DFT finished it. No distortion of lower symmetry was looked for, except any that an order of spins or orbitals brings, so the crystal may be unstable against one.", "The hull is built from a list of measured and predicted phases of these elements, in the same method. Most of those were relaxed by a learned potential and then loosely by DFT, which in a few left the potential's cell as it was.", "A label such as Be1 counts that element's sites, in the structure's order.", "The formation energy is relative to hcp Mg, hcp Be and orthorhombic S₈.", "Our list of phases has no other structure of this formula, so none was compared.", "The gap in r²SCAN is typically 20 to 30% too narrow, by our tests."], "structure": {"cell": {"a": 6.264, "b": 10.977, "c": 6.203, "beta": 108.31}, "sites": [["Mg", "4a", 0, 0.0883, 0], ["Be", "4a", 0.0028, 0.4168, 0.994], ["Be", "4a", 0.4956, 0.243, 0.9931], ["S", "4a", 0.3538, 0.3978, 0.0944], ["S", "4a", 0.3583, 0.2302, 0.627], ["S", "4a", 0.4072, 0.0803, 0.1303]], "relaxed_in": "r²SCAN", "before_relaxation": {"source": "a calculated one from the Alexandria database", "space_group": "Cc", "cell": {"a": 6.281, "b": 11.015, "c": 6.212, "beta": 108.28}, "sites": [["Mg", "4a", 0, 0.0887, 0], ["Be", "4a", 0.0025, 0.417, 0.9937], ["Be", "4a", 0.4954, 0.2429, 0.9929], ["S", "4a", 0.3528, 0.3973, 0.0928], ["S", "4a", 0.3573, 0.2293, 0.6268], ["S", "4a", 0.4083, 0.0803, 0.1302]]}}, "values": {"formation_energy_eV_per_atom": -1.307, "energy_above_hull_meV_per_atom": 66, "cohesive_energy_eV_per_atom": 4.34, "band_gap_eV": 3.61, "gap_is_direct": false, "least_direct_gap_eV": 3.85, "density_g_per_cm3": 2.27, "volume_Å3_per_atom": 16.87, "magnetic_order": "none", "dimensions_of_bonding": 3, "is_polar": true, "nearest_neighbours_Å": {"Be–S": 2.1, "Mg–S": 2.4}, "neighbours": {"Mg": "4 S at 2.40 to 2.43 Å [MgS₄ tetrahedron, angles 103 to 115°]", "Be1": "4 S (1 at 2.10, 2 at 2.14 and 1 at 2.15 Å) [BeS₄ tetrahedron, angles 104 to 114°]", "Be2": "4 S at 2.10 to 2.18 Å [BeS₄ tetrahedron, angles 105 to 116°]", "S1": "2 Be at 2.10 Å (120° apart) and 2 Mg at 2.40 and 2.43 Å", "S2": "3 Be (1 at 2.14, 1 at 2.17 and 1 at 2.18 Å) and 1 Mg at 2.41 Å", "S3": "3 Be (1 at 2.13, 1 at 2.14 and 1 at 2.15 Å) and 1 Mg at 2.42 Å"}, "shortest_distances_of_other_pairs_Å": {"Mg–Be": 3.55, "Be–Be": 3.56, "Mg–Mg": 3.66}, "lowest_mixture_of_other_formulas": [{"formula": "BeS", "space_group": "F-43m", "share_of_atoms": 0.667, "formation_energy_eV_per_atom": -1.222, "structure_is_from": "the Materials Project"}, {"formula": "MgS", "space_group": "Fm-3m", "share_of_atoms": 0.333, "formation_energy_eV_per_atom": -1.677, "structure_is_from": "the Materials Project"}], "energy_above_that_mixture_meV_per_atom": 66}, "notes_on_the_results": {"notes": ["Through its 4 S, Mg shares corners with 2 Mg (Mg–S–Mg 99°) and 10 Be. Through its 4 S, each Be shares corners with 5 Mg and 7 Be (Be–S–Be 112 to 120°).", "No moments survive from a start with parallel spins.", "The band gap is indirect, from Γ to the zone-boundary point k = (0, 1, 0). The least direct gap lies at the zone-boundary point k = (0, 1, 0). Here k is in the reciprocal axes of the conventional cell."]}, "run_times": {"relaxation_and_ground_state": ["The learned potential PET-MAD, first guess at the structure, which DFT may not use (12 atoms): 13 s on 4 vCPUs (Intel Xeon).", "r²SCAN single point, 2 runs (12 atoms): 18 s (60 k-points, spin-polarised) and 19 s (192 k-points) on 4 vCPUs (Intel Xeon 6975P-C).", "r²SCAN relaxation (12 atoms, 60 k-points, 4 steps): 15 s on 4 vCPUs (Intel Xeon Platinum 8488C).", "r²SCAN single point with band energies, 2 runs (12 atoms, 60 k-points): 6 s (bands at 10 k-points) and 14 s (bands at 106 k-points) on 4 vCPUs (AMD EPYC).", "Together these used 5.7 vCPU-minutes."]}}